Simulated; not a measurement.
{"formula": "Fe14RuIr", "space_group": "Cmmm", "property": "Mössbauer parameters", "of": {"nucleus": "193Ir"}, "method": {"name": "r²SCAN", "program": "dft", "known_error": "These runs use the DFT code's usual PAW data, as the ground state did."}, "notes": ["The hyperfine field rests on the calculated magnetic order, leaves out its orbital and dipolar parts, which can be as large, and isn't given as a value. It has hardly been tested at this nucleus, and may be several times off.", "Spin–orbit coupling is left out, which can move the gradients at and beside Ir. In our tests it moved some heavy elements' by next to nothing, and Bi's in Bi₂Se₃ by over half.", "The gradients are those of the magnetic state, whose order, uneven filling of the orbitals or slight distortion can give a site a gradient or an asymmetry that the structure's symmetry forbids.", "The remaining notes are on the crystal's structure and ground state.", "r²SCAN puts the magnetic metals Cr, Fe and Co too low in energy beside many of their compounds, so one that has been made can seem unstable, most of all where that element is among its competing phases.", "The magnetic orders were compared without spin–orbit coupling, which is strong on Ru, and can change which is lowest.", "r²SCAN can give a metal moments that are too large, or that the real one lacks, and can choose the wrong order."], "structure": {"cell": {"a": 5.807, "b": 8.238, "c": 8.143}, "sites": [["Fe", "2a", 0, 0, 0], ["Fe", "2b", 0.5, 0, 0], ["Fe", "4e", 0.25, 0.25, 0], ["Fe", "4f", 0.25, 0.25, 0.5], ["Fe", "8n", 0, 0.2494, 0.246], ["Fe", "8o", 0.2519, 0, 0.2432], ["Ru", "2c", 0.5, 0, 0.5], ["Ir", "2d", 0, 0, 0.5]], "relaxed_in": "r²SCAN", "starting_structure": "a calculated one from the Alexandria database"}, "values": {"sites": {"Ir": {"isomer_shift_mm_per_s": 0.94, "quadrupole_splitting_mm_per_s": -0.39, "Vzz_1e21_V_per_m2": -2.29, "asymmetry": 0.77, "Vzz_axis": "along b", "contact_hyperfine_field_T": null}}}, "ground_state": {"method": "r²SCAN", "program": "dft", "energy_above_hull_meV_per_atom": 8, "magnetic_order": "ferromagnetic"}, "notes_on_the_results": {"notes": ["The parameters are for atoms at rest. Velocities are for the γ ray of 73 keV. The splitting has the sign of eQVzz, for the ground level's tabulated quadrupole moment Q of +751 mb (Stone, IAEA, INDC(NDS)-0833, 2021).", "At Ir, a coarser mesh of k-points changes the quadrupole splitting by 0.06 mm/s.", "At Ir the calculation gives a contact hyperfine field of −162.2 T, counted as positive along the crystal's net spin moment.", "By Löwdin's projections in the DFT code, Ir's d orbitals hold 8.10 electrons, and dxy + dx²−y² − (dxz + dyz)/2 − dz² is −0.02, with z along the axis of Vzz. These counts move charge from anions to cations, so they compare only between sites with like neighbours, and to about 0.03 electron. A positive imbalance makes Vzz more positive, but uneven p orbitals, which aren't counted, often outweigh it.", "The isomer shift is against Ir metal, from the density at the nucleus by a straight line that is fitted to the measured shifts of 7 sites. So few sites make the known error itself unsure, and five of them are complex ions, which we calculated in salts of our own choice."]}, "run_times": {"this_property": ["r²SCAN single point with electric field gradients (16 atoms, 968 k-points, spin-polarised): 12 min on 16 vCPUs (Intel Xeon).", "r²SCAN single point with electric field gradients on a coarser k-mesh as a check (16 atoms, 500 k-points, spin-polarised): 55 s on 16 vCPUs (Intel Xeon).", "r²SCAN single point (16 atoms, 1,024 k-points, spin-polarised): 4.0 min on 16 vCPUs (Intel Xeon).", "Together these used 4.6 vCPU-hours."]}}